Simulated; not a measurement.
{"formula": "BaPdGaAl", "space_group": "R3m", "property": "Bader charges", "method": {"name": "r²SCAN, with Bader's analysis of the density", "program": "our DFT code", "known_error": "In our tests on over 100 crystals, our DFT code's and VASP's mean charges of an element differed by 0.01 e in the median, and by about 0.3 e at most, in perchlorates, where our DFT code's match a calculation with all the electrons."}, "notes": ["A Bader charge is not an oxidation state: in a salt it's usually smaller, and in an alloy it also counts how the atoms share the space.", "Our own script averages the atoms' charges, and gives any maximum of the density on a bond between two like atoms of a non-metal or metalloid to those atoms.", "Electrons between the atoms, as in an electride, count as an atom's unless the density has a maximum there."], "caution": "The crystal's structure or ground state is in some doubt; see the notes after the results.", "structure": {"cell": {"a": 4.352, "c": 18.241}, "sites": [["Ba", "3a", 0, 0, 0], ["Pd", "3a", 0, 0, 0.4964], ["Ga", "3a", 0, 0, 0.1979], ["Al", "3a", 0, 0, 0.8059]], "relaxed_in": "r²SCAN", "starting_structure": "a calculated one from the Alexandria database"}, "values": {"mean_charges_e": {"Ba": 1.16, "Pd": -1.83, "Ga": -0.39, "Al": 1.05}, "mean_basin_volumes_Å3": {"Ba": 31.0, "Pd": 30.4, "Ga": 23.0, "Al": 15.4}}, "ground_state": {"method": "r²SCAN", "program": "our DFT code", "energy_above_hull_meV_per_atom": 93, "magnetic_order": "ferromagnetic", "kind_of_order_is_decided_in_this_method": false}, "notes_on_the_results": {"notes": ["The remaining notes are on the crystal's structure and ground state.", "The magnetic order is undecided, since a rougher run with opposed spins, which are slight within the atomic spheres, ended near or below parallel spins and wasn't followed up. DFT often gives a metal weak moments that the real one lacks, so this one's may not be real."]}, "run_times": {"this_property": ["Our DFT code, r²SCAN single point with Bader charges (4 atoms, 2,560 k-points, spin-polarised): 62 s on 16 vCPUs (Intel Xeon)."]}}